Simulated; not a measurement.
{"reaction": "TaCl(OH)4 → TaCl(OH)3 + OH", "what": "Loss of OH from chlorotetrahydroxotantalum as a radical, in the gas", "ligands": {"OH": "hydroxo"}, "about": "Each species is calculated as one uncharged molecule in vacuum, in its lowest form found, whatever its form in a real solid, liquid or vapour. Molecules are chosen to fill series, and some have never been made.", "series": ["Loss of X from TaClX4 as a radical, in the gas", "Loss of OH from Ta(OH)4Z as a radical, in the gas", "Loss of OH from Ta(OH)ₙCl₅₋ₙ as a radical, in the gas"], "method": {"program": "The DFT code, in Gaussian basis sets, with all electrons and scalar relativity (X2C).", "structures": "Shapes, conformers and spins were searched with the learned potential OrbMol-v2. The lowest few of each spin were then relaxed in PBE0-D3(BJ), which also gave the harmonic vibrations. That used x2c-TZVPPall on C and H, and the energies' basis on other atoms.", "energies": "Single points on those structures, each with a search for lower electronic states, in x2c-TZVPPall (quadruple zeta from K on) with added diffuse functions, and with no counterpoise correction. Open shells are unrestricted, and so is a singlet where that lowers it. Each species has the spin that is lowest in ωB97M-V, which is the main method. ωB97M(2) is a double hybrid. Its second-order term can fail badly for a partly filled d shell, above all in the first row.", "CCSD(T)": "On restricted Hartree–Fock orbitals, in x2c-TZVPPall, plus MP2's change on going to x2c-QZVPPall with added diffuse functions. Hf to Hg instead have cc-pwCVTZ-PP and cc-pwCVQZ-PP, with core potentials. The valence is correlated, with any shells just under it, and the rest is frozen. It isn't extrapolated to a complete basis.", "thermal_terms": "An ideal gas at 1 bar, of rigid rotors with PBE0-D3(BJ)'s unscaled harmonic vibrations. The entropy of modes under about 100 cm⁻¹ is damped by Grimme's formula. Only one conformer counts, so entropies and free energies of floppy molecules are rough. All the methods share these terms, and the spin–orbit shift.", "charges_and_bond_orders": "Intrinsic charges and spin populations come from the DFT code's own form of intrinsic atomic orbitals, and bond orders are Wiberg–Mayer indices in similar orbitals.", "spin_orbit_coupling": "Its shift is that of self-consistent two-component PBE0, in a triple-zeta basis with spin–orbit core potentials on heavy atoms. A light degenerate radical has its first-order lowering instead, and a free F, Cl or Br atom has its hydride's shift plus that lowering (an atom's from the DFT code's built-in PBE atom)."}, "check_against_measurements": "This reaction counts as unchecked, as the check had too few cases like it. On 30 measured transition metals' bond enthalpies (nearly all to F, Cl or methyl, and none of them to Zr or Hf), ωB97M-V is off by a mean of 18 kJ/mol (4.8%), and passes the marks that were set beforehand.", "check_of_the_search": "Of 139 random reactions that were searched again, with 2.5 times the effort and other random starts, 0 of 263 species and 2 of 32 saddles came out over 4 kJ/mol lower. The largest fall in a barrier was 41 kJ/mol (13%). The reaction enthalpies moved by a mean of 0.1 kJ/mol (0.04%). That leaves out 1 whose repeat hadn't ended.", "products_less_reactants": {"enthalpy_at_298_K_kJ_per_mol": {"ωB97M-V": 461.5, "PBE0-D3(BJ)": 454.6, "r²SCAN-D4": 465.2, "ωB97M(2)": 472.1, "CCSD(T)": 473.1}, "agreement": "The 5 values agree on its sign. They span 18 kJ/mol, or 4% of ωB97M-V's.", "its_parts_kJ_per_mol": {"ωB97M-V electronic energy": 474.3, "spin–orbit shift": -1.9, "PBE0-D3(BJ) zero-point energy": -18.1, "heating to 298 K": 7.2}, "PBE0-D3(BJ)_entropy_at_298_K_J_per_mol_K": 185, "ωB97M-V_Gibbs_energy_at_1_bar_kJ_per_mol": {"298 K": 406, "500 K": 369, "700 K": 332}, "D3(BJ)_dispersion's_part_of_PBE0's_value_kJ_per_mol": 5.7}, "the_broken_bond_in_PBE0-D3(BJ)": {"ligand": "OH", "distances_Å": {"Ta–O": 1.898}, "bond_order": 1.0, "relaxed_force_constant_N_per_m": 371, "ligand's_intrinsic_charge_e": -0.34, "ligand's_Bader_charge_e": -0.59, "electronic_energy_to_part_the_unrelaxed_fragments_kJ_per_mol": 540, "their_relaxation_afterwards_kJ_per_mol": {"the rest": -72, "the ligand": -1}}, "ceilings_on_the_rate": {"method": "A rough ceiling, as no path was searched: the equilibrium constant, times the rate at which the two products would rejoin if every collision of hard spheres 5 Å across did so, and at most kT/h. A barrier to rejoining, a change of spin or the need to line up makes the real rate lower, perhaps by powers of ten. It's the forward rate alone, in the high-pressure limit, so a small molecule at a reactor's pressure can be far slower, and a surface far faster. The rates aren't checked against measurements, and an error of 10 kJ/mol changes one 8-fold at 300 °C. The methods share their entropies, whose error can be tenfold too, and isn't in the spread.", "200 °C": {"log10_of_the_rate_per_s": {"ωB97M-V": -31.3, "PBE0-D3(BJ)": -30.5, "r²SCAN-D4": -31.7, "ωB97M(2)": -32.5, "CCSD(T)": -32.6}, "spread_across_methods_in_powers_of_ten": 2.0, "in_ωB97M-V": {"set_by": "the products' parting", "ΔH_kJ_per_mol": 462, "log10_of_the_prefactor_of_exp(−ΔH/RT)_per_s": 19.7}}, "300 °C": {"log10_of_the_rate_per_s": {"ωB97M-V": -22.4, "PBE0-D3(BJ)": -21.8, "r²SCAN-D4": -22.8, "ωB97M(2)": -23.4, "CCSD(T)": -23.5}, "spread_across_methods_in_powers_of_ten": 1.7, "in_ωB97M-V": {"set_by": "the products' parting", "ΔH_kJ_per_mol": 461, "log10_of_the_prefactor_of_exp(−ΔH/RT)_per_s": 19.6}}, "400 °C": {"log10_of_the_rate_per_s": {"ωB97M-V": -16.2, "PBE0-D3(BJ)": -15.7, "r²SCAN-D4": -16.5, "ωB97M(2)": -17.1, "CCSD(T)": -17.1}, "spread_across_methods_in_powers_of_ten": 1.4, "in_ωB97M-V": {"set_by": "the products' parting", "ΔH_kJ_per_mol": 461, "log10_of_the_prefactor_of_exp(−ΔH/RT)_per_s": 19.5}}}, "species": [{"species": "TaCl(OH)4", "name": "chlorotetrahydroxotantalum", "formula": "H4ClO4Ta", "spin": "singlet", "starts_relaxed": {"by the learned potential": 32, "by DFT, until clearly higher": 4}, "in_PBE0-D3(BJ)": {"bonds_to_the_centre": [{"ligand": "Cl", "count": 1, "distances_Å": {"Ta–Cl": 2.396}, "bond_order": 0.75, "relaxed_force_constant_N_per_m": 152, "ligand's_intrinsic_charge_e": -0.47}, {"ligand": "OH", "count": 2, "distances_Å": {"Ta–O": 1.887}, "bond_order": 1.0, "relaxed_force_constant_N_per_m": 391, "ligand's_intrinsic_charge_e": -0.34}, {"ligand": "OH", "count": 2, "distances_Å": {"Ta–O": 1.898}, "bond_order": 1.0, "relaxed_force_constant_N_per_m": 371, "ligand's_intrinsic_charge_e": -0.34}], "angles_degrees": {"Cl–Ta–O": [83, 124], "O–Ta–O": [94, 95, 112, 165]}, "centre's_charge_e": {"intrinsic": 1.83, "Bader": 2.98}, "dipole_moment_D": 1.09, "highest_filled_level_eV": -8.28, "orbital_gap_eV": 6.96, "zero_point_energy_kJ_per_mol": 144.8, "entropy_at_298_K_J_per_mol_K": 401, "strongest_harmonic_infrared_bands_[cm⁻¹,km/mol]": [[529, 460], [607, 296], [685, 201], [3913, 367], [3956, 332]], "atoms_Å": "Ta 0.000 0.000 0.000; Cl -0.884 1.286 -1.818; O -0.970 -1.320 0.937; H -1.489 -1.113 1.716; O 1.754 0.184 0.671; H 2.486 -0.333 0.330; O 0.499 -1.178 -1.402; H 0.365 -1.161 -2.348; O -0.684 1.442 1.027; H -1.125 2.257 0.794"}}, {"species": "TaCl(OH)3", "name": "chlorotrihydroxotantalum", "formula": "H3ClO3Ta", "spin": "doublet", "⟨S²⟩_in_ωB97M-V": 0.752, "starts_relaxed": {"by the learned potential": 36, "by DFT, until clearly higher": 6}, "in_PBE0-D3(BJ)": {"bonds_to_the_centre": [{"ligand": "Cl", "count": 1, "distances_Å": {"Ta–Cl": 2.32}, "bond_order": 0.91, "relaxed_force_constant_N_per_m": 224, "ligand's_intrinsic_charge_e": -0.41}, {"ligand": "OH", "count": 3, "distances_Å": {"Ta–O": 1.889}, "bond_order": 1.02, "relaxed_force_constant_N_per_m": 385, "ligand's_intrinsic_charge_e": -0.35}], "angles_degrees": {"Cl–Ta–O": [96, 98, 135], "O–Ta–O": [97, 100, 140]}, "centre's_charge_e": {"intrinsic": 1.45, "Bader": 2.46}, "centre's_intrinsic_spin_population": 0.96, "dipole_moment_D": 2.81, "highest_filled_level_eV": -5.13, "orbital_gap_eV": 3.61, "zero_point_energy_kJ_per_mol": 104.2, "entropy_at_298_K_J_per_mol_K": 402, "strongest_harmonic_infrared_bands_[cm⁻¹,km/mol]": [[236, 146], [497, 281], [513, 221], [3957, 260], [3972, 389]], "atoms_Å": "Ta 0.000 0.000 0.000; Cl -1.550 -0.732 -1.563; O -1.147 1.239 0.846; H -1.157 2.184 0.977; O 0.820 -0.764 1.519; H 0.539 -1.406 2.167; O 1.515 -0.019 -1.125; H 1.985 0.640 -1.630"}}, {"species": "OH", "name": "hydroxyl radical", "formula": "HO", "smiles": "[OH]", "spin": "doublet", "⟨S²⟩_in_ωB97M-V": 0.753}], "run_times": ["search over shapes, conformers and spins, with the learned potential OrbMol-v2, 3 runs (2 to 10 atoms): 14 to 54 s each on 4 vCPUs (AMD EPYC, Intel Xeon).", "PBE0-D3(BJ) relaxations and vibrations, in the DFT code (10 atoms): 335 s on 8 vCPUs (AMD EPYC).", "single points in four functionals, with PBE0's charges and bond orders, in the DFT code (10 atoms): 92 s on 8 vCPUs (AMD EPYC).", "PBE0-D3(BJ) relaxations and vibrations, in the DFT code, 2 runs (2 to 8 atoms): 5 to 2,209 s each on 4 vCPUs (AMD EPYC).", "single points in four functionals, with PBE0's charges and bond orders, in the DFT code, 2 runs (2 to 8 atoms): 8 to 188 s each on 4 vCPUs (AMD EPYC).", "PBE0 single points without and with spin–orbit coupling, in the DFT code, 3 runs (2 to 10 atoms): 4 to 58 s each on 4 vCPUs (AMD EPYC).", "CCSD(T) in a triple-zeta basis, and MP2 in a quadruple-zeta one, in the DFT code, 2 runs (8 to 10 atoms): 91 to 299 s each on 16 vCPUs (AMD EPYC).", "CCSD(T) in a triple-zeta basis, and MP2 in a quadruple-zeta one, in the DFT code (2 atoms): 3 s on 4 vCPUs (AMD EPYC).", "PBE0-D3(BJ) single points of the two unrelaxed fragments, in the DFT code (8 atoms): 19 s on 4 vCPUs (AMD EPYC)."]}